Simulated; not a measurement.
{"formula": "Ag3In2Ga2", "space_group": "C2/m", "property": "optical response and colour of a metal", "method": {"name": "r²SCAN", "program": "dft", "known_error": "In our tests on 21 metals, its reflectance near 633 nm missed the measured one by 4 percentage points in the median, but by 19 to 28 in copper, TiN and AuAl₂, and in an earlier test by 38 in VN."}, "notes": ["The spectrum is that of independent particles, without local fields or spin–orbit coupling. The free electrons' damping isn't calculated, but taken as 0.1 eV. The transitions between bands are smeared by 0.1 eV, and their lifetimes, which would smooth peaks and dips, are left out.", "A reflectance is a flat surface's at normal incidence, and the colour is that of its mirror reflection in daylight. They and ε are means over polarisations. The film is free-standing and has that mean ε, and the sunlight is AM1.5G. The sphere is far smaller than the wavelength, and a value for a range is a mean over photon energy.", "r²SCAN puts the filled d bands of Ag too high, so any transitions from them begin too low, in a true metal by some tenths of an eV.", "The lowest plasmon is taken as the first energy at which ε₁ rises through zero with an ε₂ under 2, or under 5 if that zero is sharp. The strongest peak of energy loss can lie far higher. Over 8 eV ε₁ often grazes zero, so the plasmon can be many eV wide, and another zero could have counted. Its energy hasn't been tested against measurement."], "structure": {"cell": {"a": 12.663, "b": 4.678, "c": 5.214, "beta": 114.22}, "sites": [["Ag", "2a", 0, 0, 0], ["Ag", "4i", 0.2585, 0, 0.1599], ["In", "4i", 0.3761, 0, 0.7492], ["Ga", "4i", 0.1127, 0, 0.5996]], "relaxed_in": "r²SCAN", "starting_structure": "a calculated one from the Alexandria database"}, "values": {"unscreened_plasma_energy_of_free_electrons_eV": 6.22, "least_unscreened_plasma_energy_over_polarisations_eV": 5.61, "polarisation_of_plasmon_and_onset": "in the direction in which the crystal conducts best", "lowest_plasmon_eV": 11.3, "interband_onset_eV": null, "reflectance_percent": {"450 nm": 76, "550 nm": 74, "633 nm": 75, "650 nm": 74}, "permittivity_at_633_nm": {"ε1": -22, "ε2": 30}, "interband_ε2": {"0.5 eV": 77, "0.75 eV": 57, "1 eV": 45, "1.25 eV": 39, "1.5 eV": 42, "2 eV": 28, "3 eV": 9.8, "5 eV": 2.9}, "plasmonic_quality_−ε1/ε2_at_633_nm": 0.73, "colour_CIELAB": {"L*": 89, "a*": 0, "b*": -1, "C*": 1}, "sunlight_absorbed_by_an_opaque_piece_percent": 25, "daylight_through_a_10_nm_film_percent": 14, "width_of_hyperbolic_range_eV": 0.0, "absorption_of_a_small_sphere_in_water_um2_per_um3": {"400 to 700 nm": 9.6, "700 to 1350 nm": 3.0}, "mean_interband_ε2_from_800_to_2500_nm": 50}, "ground_state": {"method": "r²SCAN", "program": "dft", "energy_above_hull_meV_per_atom": 60, "magnetic_order": "none"}, "notes_on_the_results": {"notes": ["The free electrons' plasma energy is 6.22 eV (7.2 along b, 5.8 at 35° from c and 5.6 at 11° from a). The plasmon is given for light polarised in the direction in which the crystal conducts best. With the transitions between bands, the lowest plasmon lies at 11.30 eV, where that polarisation's ε₁ rises through zero and ε₂, with the free electrons' part, is 0.95.", "For light polarised in the direction in which the crystal conducts best, the ε₂ of the transitions between bands is already over 1 at 0.3 eV, the lowest energy that is looked at, so no onset is given. A clear window, in which it stays under 1 just above the plasmon, is looked for only where the plasmon lies under 5 eV.", "At 633 nm, depending on the polarisation, the reflectance runs from 73 to 77%, a contrast of 4 points.", "The absorption of a small sphere of it in water has no strong, clear peak between 0.5 and 5 eV, but rises to 180 μm² per μm³ by 5 eV. The sphere's plasmon needs ε₁ near −3.5 and a small ε₂.", "From 1.28 eV to 1.43 eV, ε₁ is negative for one polarisation and positive for another. But to count as hyperbolic it has to be larger in size than ε₂ in both, and no such range is 0.05 eV wide. Within that stretch it comes nearest at 1.36 eV, where ε is −21 + 31i along b and 1.5 + 51i at 45° from c."]}, "run_times": {"this_property": ["r²SCAN single point with independent-particle optics (7 atoms, 432 k-points, 97 bands, k·p interpolation between the k-points): 1.9 min on 4 vCPUs (AMD EPYC)."]}}